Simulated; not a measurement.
{"formula": "Ba4Sn2O", "space_group": "P2_1/m", "property": "band gap", "method": {"name": "HSE06, without phonons or spin–orbit coupling, but for the values that name the coupling", "program": "dft", "known_error": "In our tests HSE06 closed several narrow gaps, of up to 0.3 eV, and an optical one of 0.75 eV. A zero can also be false where the real crystal has a lower symmetry."}, "notes": ["The calculation keeps the crystal's symmetry, so it could miss a gap that needs orbitals or charges to order, or atoms to pair."], "caution": "The crystal's structure or ground state is in some doubt; see the notes after the results.", "values": {"band_gap_eV": 0.0, "band_gap_with_spin_orbit_eV": 0.0}, "structure": {"cell": {"a": 8.376, "b": 7.612, "c": 8.923, "beta": 104.19}, "sites": [["Ba", "2e", 0.076, 0.25, 0.377], ["Ba", "2e", 0.5858, 0.25, 0.4387], ["Ba", "4f", 0.2723, 0.0026, 0.0656], ["Sn", "2e", 0.3591, 0.25, 0.7425], ["Sn", "2e", 0.9981, 0.25, 0.7585], ["O", "2e", 0.3152, 0.25, 0.2511]], "relaxed_in": "r²SCAN", "starting_structure": "a calculated one from the Alexandria database"}, "ground_state": {"method": "r²SCAN", "program": "dft", "energy_above_hull_meV_per_atom": 90, "band_gap_eV": 0.0, "band_gap_with_spin_orbit_eV": 0.0, "magnetic_order": "none"}, "notes_on_the_results": {"notes": ["The valence and conduction bands overlap, by at least 0.04 eV.", "When HSE06 is made self-consistent with spin–orbit coupling, any gap is still under 0.05 eV.", "The remaining notes are on the crystal's structure and ground state.", "The ground state's bands, in r²SCAN, touch or overlap only slightly, and that functional can close a real gap."]}, "run_times": {"this_property": ["HSE06 single point with band energies (14 atoms, 30 k-points, bands at 7 k-points): 29 s on 32 vCPUs (AMD EPYC).", "HSE06+SOC single point with band energies (14 atoms, 30 k-points, bands at 2 k-points): 5.4 min on 16 vCPUs (AMD EPYC).", "Together these used 1.7 vCPU-hours."]}}